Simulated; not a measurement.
{"material": "amorphous Ga₂₉In₂₉Sn₂₉Zn₁₃ oxide", "nominal_atomic_percent": {"Ga": 11.24, "In": 11.24, "O": 61.24, "Sn": 11.24, "Zn": 5.04}, "how_its_cells_were_made": "The learned potential PET-MAD-S 1.6 cooled 6 melts of about 98 atoms (starting temperature 3400 to 4200 K) at 76 to 93 K/ps, with its pressure corrected to DFT's, to 45% of their starting temperature, and then to 300 K in a few ps. VASP, in r²SCAN+rVV10 without spin, then relaxed each glass's atoms and volume at 0 K. Springs kept the hot anions from pairing. So fast a quench leaves more disorder than a real glass has, and the composition may really crystallise or unmix.", "cell": "Number 2 of 6. One cell's values scatter about the glass's.", "atoms_in_the_cell": {"Ga": 11, "In": 11, "O": 60, "Sn": 11, "Zn": 5}, "structure": {"method": "A learned potential's quench, last relaxed in r²SCAN+rVV10 by our DFT code.", "cubic_cell_side_angstrom": 10.962, "positions_angstrom": {"Ga": [[2.09, 10.08, 5.71], [4.09, 4.4, 9.92], [2.51, 10.79, 8.2], [8.34, 1.99, 5.61], [0.37, 8.45, 7.93], [7.33, 0.09, 1.08], [10.37, 9.85, 2.44], [8.89, 7.36, 7.29], [9.1, 5.69, 9.84], [2.83, 7.35, 4.59], [5.23, 10.9, 6.2]], "In": [[2.18, 5.49, 6.83], [10.26, 1.01, 0.14], [0.89, 3.9, 0.26], [9.16, 2.3, 2.83], [8.46, 5.07, 4.49], [5.62, 8.26, 2.63], [10.79, 7.73, 4.42], [6.24, 7.08, 10.76], [10.36, 2.74, 8.03], [3.26, 7.38, 9.12], [5.91, 6.78, 5.86]], "O": [[3.02, 5.28, 8.71], [0.01, 9.03, 9.66], [5.25, 8.1, 9.06], [5.41, 3.33, 9.1], [9.33, 9.21, 3.94], [0.1, 2.56, 1.68], [8.85, 4.0, 8.69], [3.64, 10.09, 6.77], [1.03, 10.15, 7.26], [3.33, 4.02, 5.75], [10.06, 5.93, 3.5], [0.91, 10.84, 1.2], [6.23, 5.17, 4.41], [1.75, 5.15, 1.84], [7.15, 10.42, 6.21], [7.08, 3.09, 6.43], [0.84, 3.67, 6.87], [3.73, 7.26, 2.98], [10.25, 5.23, 0.23], [1.74, 8.83, 4.49], [1.35, 3.01, 4.09], [7.09, 9.72, 2.35], [3.89, 6.99, 5.97], [4.28, 6.03, 10.84], [8.52, 7.34, 0.1], [2.53, 1.61, 7.8], [0.16, 8.14, 2.25], [4.7, 1.76, 6.23], [5.51, 5.06, 7.03], [9.98, 6.67, 8.57], [7.95, 6.17, 6.31], [4.2, 0.83, 10.06], [6.63, 8.11, 4.47], [2.87, 3.25, 10.75], [2.95, 9.63, 9.54], [10.53, 0.55, 3.36], [1.81, 7.41, 7.64], [5.22, 3.72, 0.83], [7.83, 1.06, 4.11], [9.2, 0.1, 9.45], [9.11, 1.29, 7.11], [5.66, 0.86, 1.46], [5.28, 2.95, 3.62], [5.33, 10.48, 4.38], [0.19, 2.41, 9.87], [9.31, 10.1, 0.94], [2.09, 0.72, 4.83], [8.04, 4.1, 2.6], [8.2, 8.81, 8.3], [5.84, 0.11, 8.22], [10.26, 8.18, 6.4], [7.01, 10.03, 10.48], [3.2, 1.39, 2.3], [9.42, 3.24, 4.8], [7.2, 5.72, 9.51], [6.24, 6.36, 1.82], [1.99, 7.56, 10.89], [1.43, 6.16, 4.9], [8.42, 1.58, 1.02], [4.85, 8.64, 0.7]], "Sn": [[6.12, 4.44, 2.43], [5.03, 9.92, 9.99], [2.96, 6.6, 1.29], [4.21, 2.0, 0.7], [7.86, 10.83, 8.02], [7.51, 9.98, 4.28], [2.15, 2.43, 5.91], [5.29, 3.6, 5.53], [1.32, 1.36, 2.88], [9.03, 9.08, 10.2], [6.95, 4.27, 8.15]], "Zn": [[0.84, 4.78, 3.61], [1.44, 9.39, 0.07], [5.0, 1.03, 3.31], [10.09, 6.66, 1.53], [4.53, 1.81, 8.28]]}}, "density": {"method": "The volume that VASP's r²SCAN+rVV10 gave after the learned potential's quench.", "known_error": "It was 4% from the measured density (root mean square) in 45 oxide glasses and dense films.", "g_per_cm3": 5.83}, "thermal_conductivity": {"method": "Calculated by the harmonic theory of Allen and Feldman, in r²SCAN+rVV10 without spin, by our plane-wave PAW DFT code. That relaxed the cell's atoms again at its volume, to 0.003 eV/Å, and found its force constants by perturbation theory, at 500 eV and Γ. They were interpolated to 4×4×4 wavevectors, with the long-ranged forces of the Born charges. A mode's diffusivity sums its couplings to the others by the heat flux, and we gave that sum's delta function a Gaussian's standard deviation of 1 meV, which is four spacings of the lower half of the modes. The modes have Bose–Einstein statistics, and the structure is frozen at every temperature. Anharmonicity, the long free paths of sound waves, any electrons' heat and a film's interfaces are left out.", "known_error": "It usually reads low, and it failed its check on films. For about 55 bulk oxide glasses at room temperature, it gave a median 0.8 of the measured value, and 0.65 to 1.1 for eight in ten. About a quarter of those were measured as diffusivities, which we multiplied by our own heat capacities. For 19 oxide and nitride films the median was 0.8 too, but that range was 0.5 to 1.6, and it predicted the changes between one laboratory's films no better than assuming none. In–Zn and In–Ga–Zn oxides read 0.45 to 0.75, and no oxide of Hf or Zr could be checked. Other temperatures are nearly unchecked, and the cold values can be much lower still, as Si₃N₄'s was at 100 K.", "at_300_k_w_per_m_k": 0.72, "along_x_y_and_z_at_300_k_w_per_m_k": [0.688, 0.726, 0.745], "by_temperature_w_per_m_k": {"100 K": 0.421, "150 K": 0.543, "200 K": 0.624, "250 K": 0.68, "300 K": 0.72, "400 K": 0.769, "500 K": 0.795, "600 K": 0.811}}, "dielectric_response": {"method": "Perturbation theory in r²SCAN+rVV10 by our DFT code, on a shifted 2×2×2 mesh, with the ions' part from the harmonic modes at Γ. One soft mode can dominate that part in a cell.", "known_error": "These weren't themselves checked against measurements. In 356 oxide cells both constants were a median 2% above those of a method in VASP, whose static constant erred by about 25% against measured oxides. That one was 1.6 to 1.8 times too high for five of nine films with much La or Zr, and only 0.4 to 0.6 of the four highest measured constants, those of Nb₂O₅, SrTa₂O₆, LaLuO₃ and a bismuth borate.", "electronic_dielectric_constant": 3.95, "static_dielectric_constant": 12.8, "mean_born_charges_e": {"Ga": 2.87, "In": 3.22, "O": -2.01, "Sn": 3.88, "Zn": 2.17}}, "run_times": ["r²SCAN+rVV10 relaxation, perturbation theory with a field and Allen–Feldman sums in our DFT code (98 atoms): 537 s on 16 vCPUs (AMD EPYC)."]}